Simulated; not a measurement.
{"formula": "Ga4As3P", "space_group": "P-43m", "property": "Bader charges", "method": {"name": "r²SCAN, with Bader's analysis of the density", "program": "our DFT code", "known_error": "In our tests on over 100 crystals, our DFT code's and VASP's mean charges of an element differed by 0.01 e in the median, and by about 0.3 e at most, in perchlorates, where our DFT code's match a calculation with all the electrons."}, "notes": ["A Bader charge is not an oxidation state: in a salt it's usually smaller, and in an alloy it also counts how the atoms share the space.", "Our own script averages the atoms' charges, and gives any maximum of the density on a bond between two like atoms of a non-metal or metalloid to those atoms.", "The remaining notes are on the crystal's structure and ground state.", "The gap in r²SCAN is typically 20 to 30% too narrow, by our tests."], "values": {"mean_charges_e": {"Ga": 0.8, "As": -0.77, "P": -0.89}, "mean_basin_volumes_Å3": {"Ga": 16.2, "As": 28.4, "P": 26.8}}, "structure": {"cell": {"a": 5.611}, "sites": [["Ga", "4e", 0.2457, 0.2457, 0.2457], ["As", "3c", 0, 0.5, 0.5], ["P", "1a", 0, 0, 0]], "relaxed_in": "r²SCAN", "starting_structure": "an ordered model of a disordered alloy, made by putting other elements into a structure from the Materials Project or the Crystallography Open Database and relaxing it with the learned potential PET-OMat"}, "ground_state": {"method": "r²SCAN", "program": "our DFT code", "energy_above_hull_meV_per_atom": 5, "magnetic_order": "none"}, "run_times": {"this_property": ["Our DFT code, r²SCAN single point with Bader charges (8 atoms, 256 k-points): 12 s on 4 vCPUs (AMD EPYC)."]}}